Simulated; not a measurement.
{"formula": "MnNi4Sn", "space_group": "C2/m", "property": "Mössbauer parameters", "of": {"nucleus": "119Sn"}, "method": {"name": "r²SCAN", "program": "dft", "known_error": "In our tests its isomer shifts missed 27 measured ones by 0.12 mm/s on average, and its splittings were typically a quarter off, and too large for tin(II)."}, "notes": ["The parameters are for atoms at rest. Velocities are for the γ ray of 23.87 keV. The splitting has the sign of eQVzz, for the excited level's tabulated quadrupole moment Q of −132 mb (Stone, IAEA, INDC(NDS)-0833, 2021).", "The hyperfine field rests on the calculated magnetic order, leaves out its orbital and dipolar parts, and isn't given as a value. At Sb in Pd₂MnSb it was 15% too large (Phys. Rev. C 13, OSTI 7362589).", "The isomer shift is against CaSnO₃ or SnO₂, from the density at the nucleus by a straight line that is fitted to the measured shifts of 27 sites. How well it ranks similar crystals hasn't been tested.", "Spin–orbit coupling is left out, which can move the gradients at and beside Sn. In our tests it moved some heavy elements' by next to nothing, and Bi's in Bi₂Se₃ by over half.", "The gradients are those of the magnetic state, whose order, uneven filling of the orbitals or slight distortion can give a site a gradient or an asymmetry that the structure's symmetry forbids.", "Where the asymmetry is near 1, the signs and Vzz's axis say little.", "The remaining notes are on the crystal's structure and ground state.", "r²SCAN can give a metal moments that are too large, or that the real one lacks, and can choose the wrong order."], "structure": {"cell": {"a": 8.216, "b": 3.516, "c": 5.459, "beta": 108.52}, "sites": [["Mn", "2a", 0, 0, 0], ["Ni", "4i", 0.3293, 0, 0.151], ["Ni", "4i", 0.3334, 0, 0.6831], ["Sn", "2c", 0, 0, 0.5]], "relaxed_in": "r²SCAN", "starting_structure": "a calculated one from the Alexandria database"}, "values": {"sites": {"Sn": {"isomer_shift_mm_per_s": 1.37, "quadrupole_splitting_mm_per_s": 0.48, "Vzz_1e21_V_per_m2": 4.98, "asymmetry": 0.98, "contact_hyperfine_field_T": null}}}, "ground_state": {"method": "r²SCAN", "program": "dft", "energy_above_hull_meV_per_atom": 96, "magnetic_order": "antiferromagnetic"}, "notes_on_the_results": {"notes": ["At Sn the asymmetry is so near 1 that the quadrupole splitting and Vzz have no sign.", "At Sn the calculation gives a contact hyperfine field of size 1.1 T.", "By Löwdin's projections, Sn's valence shell holds 1.45 s and 3.23 p electrons, of which the p orbital along the axis of Vzz holds 1.01 electrons, and the two across it 1.11 each on average. These counts move charge from anions to cations, so they compare only between sites with like neighbours, and to about 0.03 electron. In our tests an imbalance of under 0.2 electron followed the gradient poorly. In a few test crystals an s electron was worth about +3.6 mm/s of shift, and a p electron −0.4."]}, "run_times": {"this_property": ["r²SCAN single point with electric field gradients, 2 runs (12 atoms, spin-polarised): 1.8 min (560 k-points) and 4.3 min (1,248 k-points) on 16 vCPUs (Intel Xeon).", "r²SCAN single point (12 atoms, 560 k-points, spin-polarised): 1.8 min on 16 vCPUs (AMD EPYC).", "Together these used 2.1 vCPU-hours."]}}